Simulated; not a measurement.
{"formula": "RhPdCuZn", "space_group": "F-43m", "property": "optical response and colour of a metal", "method": {"name": "r²SCAN", "program": "dft", "known_error": "In our tests on 21 metals, its reflectance near 633 nm missed the measured one by 4 percentage points in the median, but by 19 to 28 in copper, TiN and AuAl₂, and in an earlier test by 38 in VN."}, "notes": ["The spectrum is that of independent particles, without local fields or spin–orbit coupling. The free electrons' damping isn't calculated, but taken as 0.1 eV. The transitions between bands are smeared by 0.1 eV, and their lifetimes, which would smooth peaks and dips, are left out.", "A reflectance is a flat surface's at normal incidence, and the colour is that of its mirror reflection in daylight. They and ε are means over polarisations. The film is free-standing and has that mean ε, and the sunlight is AM1.5G. The sphere is far smaller than the wavelength, and a value for a range is a mean over photon energy.", "r²SCAN puts the filled d bands of Cu too high, so any transitions from them begin too low, in a true metal by some tenths of an eV.", "The lowest plasmon is taken as the first energy at which ε₁ rises through zero with an ε₂ under 2, or under 5 if that zero is sharp."], "structure": {"cell": {"a": 5.966}, "sites": [["Rh", "4a", 0, 0, 0], ["Pd", "4b", 0.5, 0.5, 0.5], ["Cu", "4c", 0.25, 0.25, 0.25], ["Zn", "4d", 0.75, 0.75, 0.75]], "relaxed_in": "r²SCAN", "starting_structure": "a calculated one from the Alexandria database"}, "values": {"unscreened_plasma_energy_of_free_electrons_eV": 5.1, "lowest_plasmon_eV": null, "interband_onset_eV": null, "reflectance_percent": {"450 nm": 57, "550 nm": 56, "633 nm": 58, "650 nm": 59}, "permittivity_at_633_nm": {"ε1": -4.6, "ε2": 20}, "interband_ε2": {"0.5 eV": 66, "0.75 eV": 32, "1 eV": 29, "1.25 eV": 25, "1.5 eV": 24, "2 eV": 19, "3 eV": 11, "5 eV": 5.3}, "plasmonic_quality_−ε1/ε2_at_633_nm": 0.23, "colour_CIELAB": {"L*": 80, "a*": 2, "b*": -1, "C*": 2}, "sunlight_absorbed_by_an_opaque_piece_percent": 38, "daylight_through_a_10_nm_film_percent": 24, "absorption_of_a_small_sphere_in_water_um2_per_um3": {"400 to 700 nm": 16, "700 to 1350 nm": 5.5}, "mean_interband_ε2_from_800_to_2500_nm": 32}, "ground_state": {"method": "r²SCAN", "program": "dft", "energy_above_hull_meV_per_atom": 72, "magnetic_order": "none"}, "notes_on_the_results": {"notes": ["The mean ε₁ first rises through zero at 4.94 eV, but with an ε₂ of 5.1 that is too damped to count as a plasmon. The mean ε has no plasmon up to 24 eV.", "The mean ε₂ of the transitions between bands is already over 1 at 0.3 eV, the lowest energy that is looked at, so no onset is given.", "Between 0.5 and 5 eV, a small sphere of it in water absorbs with its most prominent peak at 4.74 eV, where its cross-section for each volume is 78 μm² per μm³ and ε is −0.97 + 5.3i. The sphere's plasmon needs ε₁ near −3.5 and a small ε₂."]}, "run_times": {"this_property": ["r²SCAN single point with independent-particle optics (4 atoms, 10×10×10 k-mesh, 62 bands, k·p interpolation between the k-points): 31 s on 4 vCPUs (AMD EPYC)."]}}